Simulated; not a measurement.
{"formula": "BiVS2", "space_group": "P-1", "property": "magnetic moments under pressure", "method": {"name": "r²SCAN, from cells of slightly less and more volume with the shape and atoms relaxed, at 0 K", "program": "dft", "known_error": "In our tests of r²SCAN on three strongly magnetic metals, the net moment's fall with pressure was within 12% of the measured one in two of them, but three times too small in YFe₂, and in 29 crystals whose d ln m/d ln V was 1 or more, another meta-GGA found no magnetic order in half, and typically differed by a factor of two in the rest."}, "notes": ["The values leave out spin–orbit coupling.", "The remaining notes are on the crystal's structure and ground state.", "Without a U, r²SCAN can turn an insulating sulfide or selenide with moments into a metal, as r²SCAN did GaV₄S₈ in our tests, though most such metals had no gap in HSE06 either.", "r²SCAN can give a metal moments that are too large, or that the real one lacks, and can choose the wrong order."], "values": {"log_moment_slope_with_log_volume": 0.67, "hydrostatic_bulk_modulus_GPa": 59.0}, "structure": {"cell": {"a": 3.418, "b": 6.144, "c": 8.475, "alpha": 78.71, "beta": 88.47, "gamma": 89.93}, "sites": [["Bi", "2i", 0.1832, 0.2544, 0.4893], ["V", "2i", 0.2523, 0.7625, 0.0021], ["S", "2i", 0.2339, 0.375, 0.1565], ["S", "2i", 0.2563, 0.1299, 0.8304]], "relaxed_in": "r²SCAN", "starting_structure": "a calculated one from the Alexandria database"}, "ground_state": {"method": "r²SCAN", "program": "dft", "energy_above_hull_meV_per_atom": 53, "magnetic_order": "antiferromagnetic"}, "notes_on_the_results": {"notes": ["With 2% less and more volume (steps of 0.02 in ln V), and the shape and atoms relaxed, in the same magnetic order, the pressure changes by +1.17 and −1.19 GPa, which is a bulk modulus of 59.0 GPa. Each 1% of volume changes a by 0.38%, b by 0.43% and c by 0.29%, and the angles too.", "The integral of the spin density's size, which is 0.54 μB per atom, changes by −1.46% when squeezed and by +1.22% when stretched, so d ln m/d ln V is 0.67."]}, "run_times": {"this_property": ["r²SCAN relaxation in a fixed cell, 11 runs (16 atoms, 288 k-points, spin-polarised): from 1.7 min (3 steps) to 2.3 min (4 steps) on 16 vCPUs (AMD EPYC), summing to 22 min."]}}